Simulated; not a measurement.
{"formula": "Gd3CdAlS7", "space_group": "P6_3", "property": "infrared spectrum", "method": {"name": "r²SCAN, from the harmonic vibrations at Γ and the Born charges, with those charges from Berry phases, and with the electronic permittivity in HSE06", "program": "dft", "known_error": "In our tests of r²SCAN on 200 measured infrared and Raman lines of 41 crystals, half of the frequencies were within 1.6% and nine in ten within 7%, soft ones worst, but no intensity was compared with a measurement; none of those tests was on a magnet."}, "notes": ["In our tests HSE06's electronic permittivity was 5% below the measured one in MnO, and 7 to 25% below PBEsol+U's in four oxides.", "By symmetry, the optical modes are 12E2, seen in Raman spectra alone; 11A + 11E1, seen in both Raman and infrared spectra; and 12B, seen in neither.", "Only a few kinds of bond are examined in naming a mode's motion, so it may also stretch others.", "The magnetic order has less symmetry than the atoms, and the modes are averaged over its domains, so any splitting that it causes is left out.", "The lines are at their harmonic, transverse frequencies. Stability away from Γ wasn't calculated. Intensities are areas, averaged over directions and for a mole of the formula as it's written. A relative one has the largest as 100, and is null where symmetry forbids the line. Brackets give the direction of the field that is absorbed. Only the main shares of the kinetic energy are given.", "The remaining notes are on the crystal's structure and ground state.", "The gap in r²SCAN is typically 20 to 30% too narrow, by our tests.", "r²SCAN can choose the wrong magnetic order, or give one to a crystal that really has none."], "caution": "The crystal's structure or ground state is in some doubt; see the notes after the results.", "structure": {"cell": {"a": 9.806, "c": 6.263}, "sites": [["Gd", "6c", 0.1525, 0.3818, 0], ["Cd", "2a", 0, 0, 0.316], ["Al", "2b", "1/3", "2/3", 0.4234], ["S", "2b", "1/3", "2/3", 0.7835], ["S", "6c", 0.0957, 0.5734, 0.2683], ["S", "6c", 0.1104, 0.2556, 0.5837]], "relaxed_in": "r²SCAN", "starting_structure": "a calculated one from the Materials Project"}, "values": {"infrared_active_lines": 22, "strongest_line_cm-1": 202, "its_intensity_km_per_mol": 997, "total_intensity_km_per_mol": 5951, "highest_polar_longitudinal_frequency_cm-1": 479, "lines": [{"frequency_cm-1": 46, "symmetry": "A (∥ c)", "relative_intensity": 0, "raman_active": true, "kinetic_energy": "Gd 90%"}, {"frequency_cm-1": 63, "symmetry": "B", "relative_intensity": null, "raman_active": false, "kinetic_energy": "Gd 93%"}, {"frequency_cm-1": 67, "symmetry": "E2", "relative_intensity": null, "raman_active": true, "kinetic_energy": "Gd 84%"}, {"frequency_cm-1": 73, "symmetry": "E1 (⊥ c)", "relative_intensity": 2, "raman_active": true, "kinetic_energy": "Gd 74%, Cd 21%"}, {"frequency_cm-1": 75, "symmetry": "A (∥ c)", "relative_intensity": 0, "raman_active": true, "kinetic_energy": "Cd 74%, Gd 16%"}, {"frequency_cm-1": 79, "symmetry": "E1 (⊥ c)", "relative_intensity": 0, "raman_active": true, "kinetic_energy": "Gd 76%, Cd 17%"}, {"frequency_cm-1": 80, "symmetry": "E2", "relative_intensity": null, "raman_active": true, "kinetic_energy": "Cd 50%, Gd 42%"}, {"frequency_cm-1": 85, "symmetry": "B", "relative_intensity": null, "raman_active": false, "kinetic_energy": "Gd 77%"}, {"frequency_cm-1": 86, "symmetry": "E2", "relative_intensity": null, "raman_active": true, "kinetic_energy": "Gd 82%"}, {"frequency_cm-1": 99, "symmetry": "E2", "relative_intensity": null, "raman_active": true, "kinetic_energy": "Gd 61%, Cd 27%"}, {"frequency_cm-1": 113, "symmetry": "E1 (⊥ c)", "relative_intensity": 2, "raman_active": true, "kinetic_energy": "Gd 39%, Cd 29%, S 26%"}, {"frequency_cm-1": 121, "symmetry": "B", "relative_intensity": null, "raman_active": false, "kinetic_energy": "Gd 63%, Cd 29%"}, {"frequency_cm-1": 134, "symmetry": "B", "relative_intensity": null, "raman_active": false, "kinetic_energy": "Cd 49%, Gd 35%, S 16%"}, {"frequency_cm-1": 135, "symmetry": "A (∥ c)", "relative_intensity": 18, "raman_active": true, "kinetic_energy": "Gd 57%, S 36%"}, {"frequency_cm-1": 137, "symmetry": "E1 (⊥ c)", "relative_intensity": 74, "raman_active": true, "kinetic_energy": "S 47%, Gd 32%, Al 21%"}, {"frequency_cm-1": 145, "symmetry": "E2", "relative_intensity": null, "raman_active": true, "kinetic_energy": "S 57%, Al 33%", "motion": "shifts AlS₄ groups"}, {"frequency_cm-1": 160, "symmetry": "A (∥ c)", "relative_intensity": 22, "raman_active": true, "kinetic_energy": "S 70%, Gd 24%", "motion": "stretches Gd–S"}, {"frequency_cm-1": 169, "symmetry": "B", "relative_intensity": null, "raman_active": false, "kinetic_energy": "S 91%", "motion": "stretches Gd–S"}, {"frequency_cm-1": 172, "symmetry": "A (∥ c)", "relative_intensity": 71, "raman_active": true, "kinetic_energy": "S 52%, Gd 43%", "motion": "stretches Gd–S"}, {"frequency_cm-1": 174, "symmetry": "E1 (⊥ c)", "relative_intensity": 58, "raman_active": true, "kinetic_energy": "S 88%", "motion": "stretches Gd–S"}, {"frequency_cm-1": 190, "symmetry": "E2", "relative_intensity": null, "raman_active": true, "kinetic_energy": "S 92%", "motion": "stretches Gd–S"}, {"frequency_cm-1": 199, "symmetry": "A (∥ c)", "relative_intensity": 24, "raman_active": true, "kinetic_energy": "S 93%", "motion": "stretches Gd–S"}, {"frequency_cm-1": 199, "symmetry": "E2", "relative_intensity": null, "raman_active": true, "kinetic_energy": "S 93%", "motion": "stretches Gd–S"}, {"frequency_cm-1": 202, "symmetry": "E1 (⊥ c)", "relative_intensity": 100, "raman_active": true, "kinetic_energy": "S 85%", "motion": "stretches Gd–S"}, {"frequency_cm-1": 204, "symmetry": "A (∥ c)", "relative_intensity": 1, "raman_active": true, "kinetic_energy": "S 86%", "motion": "turns AlS₄ groups"}, {"frequency_cm-1": 205, "symmetry": "B", "relative_intensity": null, "raman_active": false, "kinetic_energy": "S 63%, Gd 18%, Al 17%", "motion": "shifts AlS₄ groups"}, {"frequency_cm-1": 217, "symmetry": "B", "relative_intensity": null, "raman_active": false, "kinetic_energy": "S 97%", "motion": "stretches Gd–S"}, {"frequency_cm-1": 217, "symmetry": "E1 (⊥ c)", "relative_intensity": 44, "raman_active": true, "kinetic_energy": "S 91%", "motion": "stretches Gd–S"}, {"frequency_cm-1": 223, "symmetry": "E2", "relative_intensity": null, "raman_active": true, "kinetic_energy": "S 93%", "motion": "stretches Gd–S"}, {"frequency_cm-1": 230, "symmetry": "E1 (⊥ c)", "relative_intensity": 9, "raman_active": true, "kinetic_energy": "S 96%", "motion": "stretches Gd–S"}, {"frequency_cm-1": 230, "symmetry": "E2", "relative_intensity": null, "raman_active": true, "kinetic_energy": "S 94%", "motion": "bends AlS₄ groups"}, {"frequency_cm-1": 254, "symmetry": "E1 (⊥ c)", "relative_intensity": 13, "raman_active": true, "kinetic_energy": "S 93%", "motion": "stretches Gd–S and Cd–S"}, {"frequency_cm-1": 257, "symmetry": "E2", "relative_intensity": null, "raman_active": true, "kinetic_energy": "S 96%", "motion": "stretches Gd–S"}, {"frequency_cm-1": 265, "symmetry": "B", "relative_intensity": null, "raman_active": false, "kinetic_energy": "S 88%"}, {"frequency_cm-1": 266, "symmetry": "A (∥ c)", "relative_intensity": 11, "raman_active": true, "kinetic_energy": "S 83%, Al 17%", "motion": "bends AlS₄ groups"}, {"frequency_cm-1": 272, "symmetry": "E2", "relative_intensity": null, "raman_active": true, "kinetic_energy": "S 97%", "motion": "stretches Gd–S"}, {"frequency_cm-1": 272, "symmetry": "B", "relative_intensity": null, "raman_active": false, "kinetic_energy": "S 88%", "motion": "stretches Cd–S"}, {"frequency_cm-1": 289, "symmetry": "A (∥ c)", "relative_intensity": 11, "raman_active": true, "kinetic_energy": "S 95%", "motion": "stretches Cd–S"}, {"frequency_cm-1": 293, "symmetry": "E1 (⊥ c)", "relative_intensity": 3, "raman_active": true, "kinetic_energy": "S 92%", "motion": "stretches Gd–S"}, {"frequency_cm-1": 295, "symmetry": "B", "relative_intensity": null, "raman_active": false, "kinetic_energy": "S 93%", "motion": "stretches Gd–S"}, {"frequency_cm-1": 351, "symmetry": "A (∥ c)", "relative_intensity": 4, "raman_active": true, "kinetic_energy": "S 100%", "motion": "stretches Al–S symmetrically"}, {"frequency_cm-1": 354, "symmetry": "B", "relative_intensity": null, "raman_active": false, "kinetic_energy": "S 99%", "motion": "stretches Al–S symmetrically"}, {"frequency_cm-1": 426, "symmetry": "E1 (⊥ c)", "relative_intensity": 76, "raman_active": true, "kinetic_energy": "Al 56%, S 44%", "motion": "stretches Al–S antisymmetrically"}, {"frequency_cm-1": 440, "symmetry": "E2", "relative_intensity": null, "raman_active": true, "kinetic_energy": "Al 56%, S 43%", "motion": "stretches Al–S antisymmetrically"}, {"frequency_cm-1": 457, "symmetry": "A (∥ c)", "relative_intensity": 52, "raman_active": true, "kinetic_energy": "Al 61%, S 39%", "motion": "stretches Al–S antisymmetrically"}, {"frequency_cm-1": 461, "symmetry": "B", "relative_intensity": null, "raman_active": false, "kinetic_energy": "Al 62%, S 38%", "motion": "stretches Al–S antisymmetrically"}]}, "ground_state": {"method": "r²SCAN", "program": "dft", "energy_above_hull_meV_per_atom": 46, "magnetic_order": "antiferromagnetic", "kind_of_order_is_decided_in_this_method": false}, "notes_on_the_results": {"notes": ["The Born charges, as means over directions and each element's atoms, are 4.09 for Gd, 2.42 for Cd, 2.68 for Al and −2.48 for S. A line's dipole needn't follow from the mean Born charges, since their principal values run from −3.13 to −1.94 for S.", "The remaining notes are on the crystal's structure and ground state.", "The magnetic order is undecided, since the lowest states are too close to rank with confidence."]}, "run_times": {"this_property": ["r²SCAN finite-difference Γ-point phonons with their ground state (24 atoms, 45 k-points, spin-polarised): 62 min on 16 vCPUs (AMD EPYC).", "r²SCAN single point with Berry-phase polarisation, 73 runs (24 atoms, 45 k-points, spin-polarised): 28 to 56 s each on 16 vCPUs (AMD EPYC), summing to 51 min.", "HSE06 single point (24 atoms, 12 k-points, spin-polarised): 95 s on 16 vCPUs (AMD EPYC).", "HSE06 DFPT permittivity and Born charges with their ground state (24 atoms, 12 k-points, further k-points of its own for the field's response, spin-polarised): 22 min on 32 vCPUs (AMD EPYC).", "Together these used 42 vCPU-hours."]}}